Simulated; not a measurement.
{"formula": "BaCu2Se3", "space_group": "P2_1/m", "property": "electric field gradients and quadrupole couplings", "method": {"name": "r²SCAN", "program": "dft", "known_error": "In our tests on 74 crystals, 83 quadrupole couplings of various elements lay typically 10% from the measured ones, and within 25% four times in five, though small ones can be far off."}, "notes": ["The gradients are for atoms at rest. Vzz is the tensor's principal value of largest size. A coupling is the size of eQVzz/h, for the isotope's tabulated quadrupole moment Q (Stone, IAEA, INDC(NDS)-0833, 2021). A site's number counts its element's sites in the structure's order."], "caution": "Some of these results are doubtful; see the notes after them.", "structure": {"cell": {"a": 4.634, "b": 4.766, "c": 13.016, "beta": 96.57}, "sites": [["Ba", "2e", 0.151, 0.25, 0.2901], ["Cu", "2e", 0.1769, 0.25, 0.9154], ["Cu", "2e", 0.269, 0.25, 0.568], ["Se", "2e", 0.3826, 0.25, 0.7579], ["Se", "2e", 0.7482, 0.25, 0.4992], ["Se", "2e", 0.8643, 0.25, 0.0449]], "relaxed_in": "r²SCAN", "starting_structure": "a calculated one from the Alexandria database"}, "values": {"sites": {"Ba": {"Vzz_1e21_V_per_m2": 1.13, "asymmetry": 0.3, "isotope": "137Ba", "quadrupole_coupling_size_MHz": 6.46, "highest_NQR_line_MHz": 3.28}, "Cu1": {"Vzz_1e21_V_per_m2": 4.39, "asymmetry": 0.43, "Vzz_axis": "along b", "isotope": "63Cu", "quadrupole_coupling_size_MHz": 23.3, "highest_NQR_line_MHz": 12.0}, "Cu2": {"Vzz_1e21_V_per_m2": -3.45, "asymmetry": 0.38, "Vzz_axis": "towards a neighbouring Se", "isotope": "63Cu", "quadrupole_coupling_size_MHz": 18.4, "highest_NQR_line_MHz": 9.4}, "Se1": {"Vzz_1e21_V_per_m2": 16.4, "asymmetry": 0.23}, "Se2": {"Vzz_1e21_V_per_m2": -16.6, "asymmetry": 0.09}, "Se3": {"Vzz_1e21_V_per_m2": -37.1, "asymmetry": 0.39}}}, "ground_state": {"method": "r²SCAN", "program": "dft", "energy_above_hull_meV_per_atom": 50, "magnetic_order": "none"}, "notes_on_the_results": {"notes": ["At Cu2, a coarser mesh of k-points changes the gradient by 8%.", "By Löwdin's projections, Cu1's d orbitals hold 9.65 electrons, and dxy + dx²−y² − (dxz + dyz)/2 − dz² is +0.13, with z along the axis of Vzz; Cu2's d orbitals hold 9.71 electrons, and dxy + dx²−y² − (dxz + dyz)/2 − dz² is −0.09, with z along the axis of Vzz. These counts move charge from anions to cations, so they compare only between sites with like neighbours, and to about 0.03 electron. A positive imbalance makes Vzz more positive, but uneven p orbitals, which aren't counted, often outweigh it.", "At Ba, Se1, Se2 and Se3, a coarser mesh of k-points may change the gradient by up to a quarter, or by 0.04 × 10²¹ V/m² where it is small."]}, "run_times": {"this_property": ["r²SCAN single point with electric field gradients, 2 runs (12 atoms): 17 s (324 k-points) and 43 s (672 k-points) on 16 vCPUs (Intel Xeon).", "r²SCAN single point (12 atoms, 324 k-points): 36 s on 16 vCPUs (Intel Xeon).", "Together these used 26 vCPU-minutes."]}}